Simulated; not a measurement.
{"formula": "CdMn2Cl6", "space_group": "P-31m", "property": "effective masses", "method": {"name": "r²SCAN+U+rVV10 without spin–orbit coupling or phonons, as the bare bands' conductivity masses, averaged over each edge's carriers at 300 K", "program": "The DFT code and BoltzTraP2 26.3.1"}, "notes": ["A carrier's mass is the harmonic mean over directions.", "The distance to the next band is the least at one k-point, among the states within 0.1 eV of the edge.", "Spin–orbit coupling splits a degenerate valence top, and can make the holes' density-of-states mass lighter.", "The moments are held in their order, which a real crystal may have lost at 300 K. Another order, even of nearly the same energy, can halve or double a heavy mass.", "Values are capped at 50 mₑ. A heavier mass is only rough, and the interpolation's noise can make it far too light.", "These masses can depend strongly on the U, and with the same U two codes differed by a quarter in one of our tests. Real carriers in such a crystal may hop as small polarons, which are left out.", "The remaining notes are on the crystal's structure and ground state.", "In our tests on five chlorides and bromides, the gap in r²SCAN with a U was up to 1.5 eV too narrow.", "r²SCAN+U+rVV10 can choose the wrong magnetic order, or give one to a crystal that really has none."], "caution": "Some of these results are doubtful; see the notes after them.", "structure": {"cell": {"a": 6.473, "c": 5.822}, "sites": [["Cd", "1a", 0, 0, 0], ["Mn", "2c", "1/3", "2/3", 0], ["Cl", "6k", 0.3431, 0, 0.2418]], "relaxed_in": "r²SCAN+U+rVV10 (U = 1.7 eV on Mn)", "starting_structure": "a calculated one, made by putting other elements into a structure from the Materials Project or the Crystallography Open Database and relaxing it with the learned potential PET-OMat"}, "values": {"electron_mass_mₑ": 0.62, "electron_masses_by_direction_mₑ": {"in the ab plane": 0.55, "along c": 0.81}, "electron_density_of_states_mass_mₑ": 0.59, "effective_density_of_conduction_states_at_300_K_per_cm3": 1.1e+19, "distance_to_the_next_conduction_band_of_its_spin_eV": 0.4, "hole_mass_mₑ": 5.5, "hole_masses_by_direction_mₑ": {"in the ab plane": 3.7, "along c": "over 50"}, "hole_density_of_states_mass_mₑ": 11, "effective_density_of_valence_states_at_300_K_per_cm3": 9.3e+20, "distance_to_the_next_valence_band_of_its_spin_eV": 0.0}, "ground_state": {"method": "r²SCAN+U+rVV10", "program": "dft", "energy_above_hull_meV_per_atom": 4, "magnetic_order": "antiferromagnetic", "kind_of_order_is_decided_in_this_method": false}, "notes_on_the_results": {"notes": ["Holes: 3.66 mₑ in the ab plane and 550 along c, with a harmonic mean of 5.47. Their density-of-states mass, with all bands and valleys, is 11.2 mₑ. Two bands of one spin meet at the edge, to within 5 meV.", "The magnetic cell is twice as large as the crystal's primitive cell. That folds the bands, so the next band can be the same one, brought from another wavevector.", "The remaining notes are on the crystal's structure and ground state.", "The magnetic order is undecided, since the lowest states are too close to rank with confidence.", "The gap depends on the order: in r²SCAN+U+rVV10 and on the same k-points, another state, with a net moment of 10.0 μB per formula unit, has a gap that is 0.12 eV narrower."], "on_the_method": {"known_error": "We have no test on magnets or on bands as narrow as its holes', whose masses depend strongly on the functional and the U, and whose real carriers often hop as small polarons."}}, "run_times": {"this_property": ["r²SCAN+U+rVV10 single point with band energies, 5 runs (18 atoms, 144 k-points, spin-polarised): from 25 s (bands at 58 k-points) to 2.0 min (bands at 320 k-points) on 16 vCPUs (Intel Xeon), summing to 5.3 min.", "BoltzTraP2, band interpolation and Boltzmann transport (18 atoms, 12 bands, 214 irreducible k-points): 5 s on 4 vCPUs (AMD EPYC).", "Together these used 85 vCPU-minutes."]}}